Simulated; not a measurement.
{"material": "amorphous Si₇₉Al₁₅P₆ oxide", "family": "silicate glasses and oxynitrides", "design": {"base": "Si", "second": "Al", "second_percent": 15, "third": "P", "third_percent": 6, "fourth": null, "fourth_percent": 0, "nitrogen": 0}, "nominal_atomic_percent": {"Al": 5.08, "O": 66.16, "P": 2.03, "Si": 26.73}, "method": "One cell of this glass, which learned potentials quenched from the melt and DFT then relaxed. One cell's values scatter about the glass's. Springs kept the hot anions from pairing. So fast a quench leaves more disorder than a real glass has, and the composition may really crystallise or unmix. VASP then calculated the cells in r²SCAN+rVV10 at one k-point, without spin. A cell counts as relaxed if no force is over 0.15 eV/Å. A learned potential proposes how the ions follow a strain or a field, and directions in which it slides are pinned. That can leave one cell's modulus a fifth too high. The moduli are Voigt's averages, an upper bound. Neighbours are counted within 1.32 times the cation's usual distance to its three nearest anions, and their means are over the cations. The mean bond length averages each kind of bond's median. The formation energy is from the elements' crystals and molecules, whose runs had their own cutoff and k-meshes, with no correction. The electrons' responses are plain r²SCAN's. The spectrum is of independent electrons on a finer mesh, with the empty bands raised by HSE06's shift. Tauc's line is fitted where α is 30,000 to 200,000 per cm, and no gap is given where it ends well below the cells' lowest transitions. The index is at 633 nm, from ε∞ in a finite field, with that spectrum's dispersion.", "check_against_measurements": {"summary": "Against measurements on dense films and bulk glasses of oxides and oxynitrides, this method's mean error, and its root-mean-square error in a change, were: density 1% low and 5% (45 cases); Young's modulus 18% low and 21% (29 cases); index 1% high and 3% (34 cases); dielectric constant κ 3% low and 37% (76 cases); Tauc gap 13% low and 23% (31 cases, and 1 with no value). Over amorphous materials of all sorts, they were 1% high and 2% for 50 bond lengths, and 1% high and 13% for 53 coordination numbers. No formation energy or thermal conductivity was compared.", "properties": {"density": {"bar": "met", "least_change_taken_as_resolved": "12%"}, "Young's modulus": {"bar": "missed, with an error in a change of 21% (23% among films), against a bar of 11% and 64% for predicting no change", "least_change_taken_as_resolved": "26%"}, "refractive index": {"bar": "missed, with an error in a change of 4.1% among films, against a bar of 3.5% and 19% for predicting no change", "least_change_taken_as_resolved": "7%"}, "dielectric constant κ": {"bar": "missed, with an error in a change of 37% (45% among films), against a bar of 15% and 90% for predicting no change", "least_change_taken_as_resolved": "57%"}, "Tauc gap": {"bar": "missed, with an error in a change of 23%, against a bar of 9% and 39% for predicting no change", "least_change_taken_as_resolved": "26%"}, "mean bond length": {"bar": "missed, with an error in a change of 2.7% among films, against a bar of 2% and 22% for predicting no change", "least_change_taken_as_resolved": "4%"}, "mean coordination number": {"bar": "missed, with an error in a change of 13% (15% among films), against a bar of 10% and 69% for predicting no change", "least_change_taken_as_resolved": "17%"}}}, "atoms_in_the_cell": {"Al": 4, "O": 65, "P": 2, "Si": 27}, "density_g_per_cm3": 2.21, "youngs_modulus_gpa": 60.394, "mean_coordination": 4.0, "mean_bond_length_angstrom": 1.627, "formation_energy_ev_per_atom": -2.94, "static_dielectric_constant": 3.838, "refractive_index": 1.462, "tauc_gap_ev": 7.436, "bulk_modulus_gpa": 36.111, "shear_modulus_gpa": 24.726, "electronic_dielectric_constant": 2.115, "hse06_gap_between_levels_at_gamma_ev": 6.21, "failures": [], "structure_from_the_learned_potential": {"cubic_cell_side_angstrom": 11.408, "positions_angstrom": {"Al": [[10.001, 10.482, 9.627], [9.025, 6.676, 0.908], [8.748, 7.481, 4.789], [0.978, 10.721, 2.171]], "O": [[5.079, 8.416, 0.116], [0.851, 7.49, 11.322], [10.487, 0.263, 8.446], [3.319, 9.818, 5.217], [6.521, 0.087, 8.238], [1.4, 5.916, 6.821], [2.665, 1.208, 5.252], [5.314, 7.005, 2.333], [9.144, 5.622, 2.253], [10.584, 7.311, 7.398], [1.242, 0.313, 0.792], [4.688, 6.513, 4.901], [3.504, 4.482, 6.047], [1.17, 3.417, 5.752], [3.956, 0.52, 0.523], [10.253, 8.189, 1.385], [10.014, 6.315, 4.654], [5.775, 5.332, 7.049], [0.143, 5.425, 8.996], [9.835, 6.055, 10.951], [4.777, 4.463, 9.321], [8.295, 10.316, 1.729], [5.058, 9.429, 9.11], [5.384, 5.811, 0.067], [3.962, 0.015, 7.806], [1.877, 5.514, 4.283], [5.778, 8.781, 4.201], [7.753, 2.039, 9.546], [2.745, 9.125, 10.422], [8.889, 8.656, 3.557], [5.643, 9.811, 6.526], [7.457, 7.355, 0.772], [7.725, 3.829, 0.032], [1.334, 7.748, 8.764], [7.159, 6.37, 4.101], [9.205, 9.195, 8.734], [10.586, 9.828, 6.544], [7.422, 4.577, 8.945], [9.026, 11.263, 10.857], [0.6, 6.574, 2.197], [2.859, 5.126, 10.945], [4.845, 11.34, 4.282], [1.24, 8.967, 1.87], [8.632, 4.154, 4.329], [1.424, 10.735, 7.67], [9.798, 3.694, 9.796], [0.15, 0.944, 6.074], [0.394, 4.279, 11.333], [4.077, 7.009, 9.554], [2.058, 4.384, 1.915], [5.875, 4.178, 4.761], [2.404, 0.511, 9.857], [11.172, 4.334, 3.286], [2.268, 11.175, 3.173], [0.084, 9.72, 10.248], [5.662, 2.312, 0.904], [6.419, 11.402, 0.27], [8.098, 1.596, 1.385], [8.465, 8.199, 6.303], [10.728, 10.551, 2.669], [5.932, 2.73, 7.81], [2.454, 2.582, 0.052], [6.882, 3.931, 2.453], [5.231, 1.465, 10.019], [2.075, 1.868, 7.667]], "P": [[0.426, 7.832, 1.343], [5.315, 1.045, 0.091]], "Si": [[4.225, 8.518, 10.144], [4.961, 9.888, 5.071], [9.654, 8.663, 7.291], [7.18, 2.933, 1.241], [5.98, 4.307, 8.263], [2.395, 0.976, 11.373], [1.219, 8.639, 10.095], [9.793, 5.112, 3.631], [1.483, 1.878, 6.145], [5.877, 7.176, 0.81], [6.401, 1.56, 8.819], [1.941, 4.843, 5.765], [5.695, 7.223, 3.862], [11.295, 11.147, 7.174], [10.745, 4.926, 10.283], [4.923, 5.117, 5.695], [5.27, 10.492, 7.926], [0.488, 6.615, 7.965], [3.168, 11.305, 4.45], [9.524, 9.556, 2.447], [8.079, 0.102, 0.672], [7.157, 4.61, 3.892], [4.261, 5.6, 10.329], [8.225, 3.554, 9.917], [1.934, 4.072, 0.324], [1.102, 5.161, 2.935], [2.463, 0.41, 8.268]]}}, "structure_relaxed_by_dft": {"cubic_cell_side_angstrom": 11.393, "positions_angstrom": {"Al": [[9.981, 10.471, 9.616], [9.014, 6.66, 0.905], [8.73, 7.45, 4.781], [0.974, 10.7, 2.173]], "O": [[5.069, 8.408, 0.127], [0.852, 7.48, 11.312], [10.478, 0.263, 8.435], [3.31, 9.812, 5.213], [6.524, 0.084, 8.221], [1.4, 5.931, 6.807], [2.664, 1.229, 5.25], [5.318, 6.983, 2.332], [9.136, 5.603, 2.244], [10.56, 7.302, 7.39], [1.243, 0.293, 0.789], [4.687, 6.514, 4.9], [3.495, 4.482, 6.048], [1.152, 3.428, 5.754], [3.953, 0.519, 0.519], [10.242, 8.165, 1.386], [10.007, 6.297, 4.642], [5.774, 5.336, 7.043], [0.157, 5.418, 8.982], [9.828, 6.054, 10.928], [4.771, 4.45, 9.306], [8.268, 10.283, 1.721], [5.049, 9.432, 9.11], [5.39, 5.802, 0.062], [3.963, 0.02, 7.781], [1.873, 5.515, 4.278], [5.769, 8.78, 4.183], [7.737, 2.036, 9.548], [2.737, 9.118, 10.419], [8.872, 8.623, 3.55], [5.632, 9.783, 6.516], [7.458, 7.355, 0.772], [7.731, 3.835, 0.04], [1.325, 7.751, 8.752], [7.158, 6.362, 4.105], [9.178, 9.198, 8.712], [10.567, 9.81, 6.528], [7.418, 4.575, 8.937], [9.012, 11.244, 10.843], [0.601, 6.558, 2.191], [2.86, 5.12, 10.932], [4.839, 11.34, 4.283], [1.239, 8.946, 1.879], [8.621, 4.137, 4.325], [1.426, 10.717, 7.649], [9.796, 3.683, 9.78], [0.15, 0.942, 6.062], [0.397, 4.287, 11.332], [4.075, 7.005, 9.541], [2.073, 4.37, 1.918], [5.864, 4.175, 4.762], [2.41, 0.493, 9.841], [11.162, 4.309, 3.273], [2.248, 11.171, 3.183], [0.069, 9.705, 10.248], [5.656, 2.316, 0.879], [6.404, 11.391, 0.259], [8.081, 1.588, 1.387], [8.437, 8.18, 6.29], [10.708, 10.523, 2.662], [5.93, 2.728, 7.785], [2.447, 2.572, 0.043], [6.864, 3.926, 2.453], [5.215, 1.454, 9.991], [2.063, 1.87, 7.662]], "P": [[0.428, 7.816, 1.348], [5.305, 1.049, 0.078]], "Si": [[4.219, 8.512, 10.138], [4.954, 9.881, 5.06], [9.627, 8.652, 7.275], [7.172, 2.934, 1.241], [5.977, 4.303, 8.252], [2.39, 0.965, 11.354], [1.212, 8.631, 10.09], [9.783, 5.088, 3.622], [1.474, 1.889, 6.139], [5.877, 7.166, 0.809], [6.396, 1.558, 8.797], [1.935, 4.848, 5.76], [5.694, 7.219, 3.858], [11.28, 11.129, 7.159], [10.74, 4.918, 10.268], [4.915, 5.118, 5.695], [5.269, 10.479, 7.914], [0.485, 6.614, 7.954], [3.161, 11.305, 4.451], [9.5, 9.532, 2.444], [8.06, 0.096, 0.672], [7.146, 4.599, 3.89], [4.261, 5.591, 10.314], [8.221, 3.551, 9.908], [1.938, 4.065, 0.325], [1.105, 5.146, 2.928], [2.465, 0.41, 8.252]]}}, "run_times": ["melt and quench on the learned potential PET-MAD-S 1.6 (with VASP's single points, to correct its pressure), 6 runs (98 to 103 atoms): 7,569 to 8,200 s each on 4 vCPUs (AMD EPYC).", "r²SCAN+rVV10 relaxation in VASP, 6 runs (98 to 103 atoms): 229 to 1,292 s each on 16 vCPUs (AMD EPYC, Intel Xeon).", "r²SCAN response to a field in VASP, 4 runs (98 to 103 atoms): 896 to 1,754 s each on 16 vCPUs (AMD EPYC, Intel Xeon).", "r²SCAN+rVV10 force constants in VASP, 4 runs (98 to 103 atoms): 418 to 729 s each on 16 vCPUs (AMD EPYC, Intel Xeon).", "r²SCAN+rVV10 elastic constants in VASP, 6 runs (98 to 103 atoms): 742 to 1,332 s each on 16 vCPUs (AMD EPYC).", "HSE06 levels in VASP, 4 runs (98 to 103 atoms): 97 to 253 s each on 16 vCPUs (AMD EPYC, Intel Xeon).", "r²SCAN optical spectrum in VASP, 4 runs (98 to 103 atoms): 436 to 780 s each on 16 vCPUs (AMD EPYC, Intel Xeon).", "r²SCAN response to a field in VASP (again, by damped steps, as the Born charges had missed their sum rule), 3 runs (98 to 103 atoms): 1,012 to 1,876 s each on 16 vCPUs (AMD EPYC, Intel Xeon)."]}